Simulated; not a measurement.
{"formula": "TeSe2", "space_group": "P-3m1", "property": "relaxed structure and formation energy", "method": {"name": "r²SCAN+rVV10", "program": "our DFT code", "known_error": "On layered crystals in our tests, it missed measured formation enthalpies by 0.08 eV per atom and volumes by 1.9% on average. Its competing phases and elements may have used any of our builds. Put on one zero, their energies agreed within 0.13 meV per atom in nine of ten, but about one magnetic run in fifty ended in another state."}, "notes": ["The hull is built from a list of measured and predicted phases of these elements, in the same method. Most of those were relaxed by a learned potential and then loosely by DFT, which in a few left the potential's cell as it was.", "The formation energy is relative to trigonal Te and trigonal Se.", "With spin–orbit coupling a gap in r²SCAN+rVV10 is usually too narrow, so it needn't be nearer the real one than the gap without."], "caution": "Some of these results are doubtful; see the notes after them.", "values": {"formation_energy_eV_per_atom": -0.002, "energy_above_hull_meV_per_atom": 12, "cohesive_energy_eV_per_atom": 2.64, "band_gap_eV": 0.15, "gap_is_direct": true, "least_direct_gap_eV": 0.15, "density_g_per_cm3": 5.76, "volume_Å3_per_atom": 27.43, "magnetic_order": "none", "formation_energy_with_spin_orbit_eV_per_atom": 0.009, "band_gap_with_spin_orbit_eV": 0.0, "states_at_fermi_level_with_spin_orbit_per_eV_per_atom": 0.009, "dimensions_of_bonding": 2, "is_polar": false, "nearest_neighbours_Å": {"Te–Se": 2.82}, "neighbours": {"Te": "6 Se at 2.82 Å [TeSe₆ octahedron]", "Se": "3 Te at 2.82 Å"}, "lowest_mixture_of_other_formulas": [{"formula": "TeSe", "space_group": "P1", "share_of_atoms": 0.667, "formation_energy_eV_per_atom": -0.015, "structure_is_from": "the Materials Project"}, {"formula": "Se", "share_of_atoms": 0.333}], "energy_above_that_mixture_meV_per_atom": 8}, "structure": {"cell": {"a": 3.944, "c": 6.107}, "sites": [["Te", "1a", 0, 0, 0], ["Se", "2d", "1/3", "2/3", 0.2727]], "relaxed_in": "r²SCAN+rVV10", "before_relaxation": {"source": "a calculated one from the Alexandria database", "space_group": "P-3m1", "cell": {"a": 3.989, "c": 6.459}, "sites": [["Te", "1a", 0, 0, 0], ["Se", "2d", "1/3", "2/3", 0.2576]]}}, "notes_on_the_results": {"notes": ["A learned potential took the relaxation's first steps, and DFT finished it. Its relaxation looked for no distortion of lower symmetry, except any that an order of spins or orbitals brings. A separate calculation of its harmonic phonons, in the same method, gave an imaginary mode. That may mean that the crystal would distort at 0 K. These values are for the structure as given.", "The values with spin–orbit coupling rest on a further run, with no atom moved. All the others leave it out. In our tests on six compounds, our DFT code and VASP differed by 0.01 eV per atom on average in the coupling's effect on the formation energy. The states at the Fermi level that it has with the coupling are averaged over about 0.1 eV, and the mesh of k-points doesn't resolve so few.", "With a gap as narrow as this crystal's, r²SCAN+rVV10 can put the wrong valley lowest, as it does in Ge.", "Through its 6 Se, Te shares edges with 6 Te.", "The strongest bonds, judged by their lengths, form layers, and the shortest contact between those is Se–Se at 3.59 Å.", "The crystal lies 12 meV per atom above another structure of this formula, one from the Materials Project in space group C2, whose strongest bonds, judged by their lengths, form chains. That structure has a formation energy of −0.014 eV per atom and 28.5 Å³ per atom, and is listed with 3 atoms in its primitive cell. On its own mesh of k-points, that structure's gap is 1.0 eV in r²SCAN+rVV10.", "The relaxed crystal is itself among the listed phases, one from Alexandria.", "No moments survive from a start with parallel spins.", "The band gap is direct, at A.", "With spin–orbit coupling any gap is at most 0.01 eV.", "In r²SCAN+rVV10, a gap as narrow as this crystal's is often half the real one, or less."]}, "run_times": {"relaxation_and_ground_state": ["The learned potential PET-MAD, first guess at the structure, which DFT may not use (3 atoms): 11 s on 4 vCPUs (AMD EPYC).", "Our DFT code, r²SCAN+rVV10 single point, 2 runs (3 atoms): 5 s (196 k-points) and 11 s (144 k-points, spin-polarised) on 4 vCPUs (AMD EPYC).", "Our DFT code, r²SCAN+rVV10 relaxation, 2 runs (3 atoms): 10 s (450 k-points, 6 steps) and 12 s (243 k-points, 7 steps) on 4 vCPUs (AMD EPYC).", "Our DFT code, r²SCAN+rVV10 single point with band energies, 3 runs (3 atoms, 320 k-points): from 5 s (bands at 26 k-points) to 10 s (bands at 190 k-points) on 4 vCPUs (AMD EPYC), summing to 20 s.", "Our DFT code, r²SCAN+rVV10+SOC single point with band energies (3 atoms, 196 k-points, bands at 9 k-points): 8 s on 4 vCPUs (AMD EPYC).", "Our DFT code, r²SCAN+rVV10+SOC single point with density of states (3 atoms, 2,250 k-points): 33 s on 16 vCPUs (AMD EPYC).", "Together these used 14 vCPU-minutes."]}}